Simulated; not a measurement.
{"series": "Wet etching of SiF₂–Si on an edge of a ten-atom cage cut from silicon and capped with H, as on a (100) face, with 3 further water molecules", "what_changes": "the etchant", "about": "These values are gathered from the members' own records, and the series may have further members that aren't given here. A pair of members is compared in the methods that have both. The methods disagree on it if two put it in opposite orders, each by more than any stated margin, and it's otherwise too close to tell if one is within that margin. Signs are counted likewise. A percentage is null where the mean size is within the margin. Agreement between methods doesn't show that they're right.", "quantities": [{"quantity": "the free-energy barrier at 25 °C, in kJ/mol, as the largest rise from the separate reactants, their complex or an intermediate", "methods_and_checks": ["Each cluster is a free molecule, whose name gives the bond that breaks after a dash, or as atoms 1 and 2 of its SMILES, and one step's rate isn't a film's etch rate. The functionals' values are def2-TZVPD single points by PySCF 2.15.1, in SMD water unless another continuum is named, on B3LYP-D4's structures, which a learned potential proposed, and with B3LYP-D4's vibrations. Any CCSD(T) is Psi4 1.11's DLPNO, with MP2's correction to the basis limit and ωB97M-V's solvation. The separate reactants are the cluster alone, and the etchant with its waters, each at 1 mol/L but for water, which is pure. Every method's barrier is along the path whose top is the lowest found by ωB97M-V, though it may start from a minimum beside that path, and every method's highest free energy is on that same path, which needn't be the lowest by the other methods. These calculations missed their check against measurements. ωB97M-V's barriers are 13 kJ/mol (17%) off on average for molecules in water, and order 49 of 53 clearly different pairs rightly, but its differences are about as far off as the measured ones are large. Against films' etch rates it's 27 kJ/mol (30%) off for Si, Ge and their compounds, and 44 (54%) too low for metals' oxides. It orders only 24 of 35 clear pairs of films rightly, and wrongly makes nitride faster than silica in dilute HF, and Ge slower than Si in H₂O₂.", {"for": ["OH⁻", "H₃O⁺ (hydrolysis)", "water, helped by H₃PO₄", "water, helped by NH₃", "OH⁻ with N(CH₃)₄⁺"], "about": "Water's own path also runs in such a bath, so a barrier above water's doesn't mean that this etchant slows the step."}, {"for": ["H₃O⁺ (hydrolysis)"], "about": "H₃O⁺ has to stay beside the bond, and one of its own few waters attacks, so its barrier is probably higher than in a bath. "}, {"for": ["HF with H₃O⁺", "F⁻ with NH₄⁺", "HF₂⁻ with NH₄⁺", "OH⁻ with N(CH₃)₄⁺", "H₂O₂ with HF, as an oxidant", "H₂O₂ with NH₃, as an oxidant", "H₂O₂ with HCl, as an oxidant", "peracetic acid with HF, as an oxidant", "H₂SO₅, as an oxidant"], "about": "The etchant's parts start together, and the cost of bringing them together from a dilute bath is left out."}, {"for": ["H₂O₂, as an oxidant", "HO₂⁻, as an oxidant", "peracetic acid, as an oxidant", "H₂O₂ with HF, as an oxidant", "H₂O₂ with NH₃, as an oxidant", "H₂O₂ with HCl, as an oxidant", "peracetic acid with HF, as an oxidant", "H₂SO₅, as an oxidant"], "about": "In our oxidations by peroxides, ωB97M-V is on average 14 kJ/mol (about 12% of the barrier) above CCSD(T) at 100 highest saddles whose O–O is over 1.7 Å, by up to 49, but on average level with it at 292 shorter ones. So a barrier with a long O–O is probably too high, and its choice between two mechanisms with unlike O–O lengths is unreliable."}, {"for": ["H₂O₂, as an oxidant", "HO₂⁻, as an oxidant", "peracetic acid, as an oxidant", "H₂O₂ with HF, as an oxidant", "H₂O₂ with NH₃, as an oxidant", "H₂O₂ with HCl, as an oxidant", "peracetic acid with HF, as an oxidant", "H₂SO₅, as an oxidant", "ClO⁻, as an oxidant"], "about": "The products' complex is the lowest oxidised form that was found, which may lie further steps beyond the last saddle."}, {"for": ["ClO⁻, as an oxidant"], "about": "The search sought only the transfer of the oxidant's O, and not of its Cl, which may be much faster."}], "members": [{"member": "water", "note": "Associative.", "ωB97M-V": 53.6, "PBE0-D3(BJ)": 56.6, "r²SCAN-D4": 53.3, "LC-ωPBE-D3(BJ)": 70.8, "ωB97M-V in C-PCM": 70.5}, {"member": "OH⁻", "note": "Associative. Its record lists a doubt.", "ωB97M-V": 38.6, "PBE0-D3(BJ)": 45.7, "r²SCAN-D4": 39.0, "LC-ωPBE-D3(BJ)": 44.1, "ωB97M-V in C-PCM": 43.7}, {"member": "H₃O⁺ (hydrolysis)", "note": "Associative. Its record lists a doubt.", "PBE0-D3(BJ)": 136.7, "r²SCAN-D4": 133.7, "LC-ωPBE-D3(BJ)": 154.8, "ωB97M-V in C-PCM": 164.9}, {"member": "HF", "note": "Associative. Its record lists a doubt.", "ωB97M-V": 58.2, "PBE0-D3(BJ)": 66.5, "r²SCAN-D4": 53.6, "LC-ωPBE-D3(BJ)": 85.6, "ωB97M-V in C-PCM": 73.7}, {"member": "F⁻", "note": "Associative.", "ωB97M-V": 42.3, "PBE0-D3(BJ)": 51.7, "r²SCAN-D4": 44.6, "LC-ωPBE-D3(BJ)": 67.2, "ωB97M-V in C-PCM": 38.4}, {"member": "HF₂⁻", "note": "Associative. Its record lists a doubt.", "ωB97M-V": 45.6, "PBE0-D3(BJ)": 59.7, "r²SCAN-D4": 47.1, "LC-ωPBE-D3(BJ)": 81.3, "ωB97M-V in C-PCM": 44.3}, {"member": "HF with H₃O⁺", "note": "Associative. Its zero leaves out the coming together of HF and H₃O⁺ from a dilute bath, whose free energy is +21 kJ/mol by ωB97M-V at 1 mol/L, from three waters round each. Its record lists a doubt.", "ωB97M-V": 93.1, "PBE0-D3(BJ)": 105.2, "r²SCAN-D4": 99.4, "LC-ωPBE-D3(BJ)": 120.6, "ωB97M-V in C-PCM": 127.5}, {"member": "F⁻ with NH₄⁺", "note": "Associative. Its zero leaves out the coming together of F⁻ and NH₄⁺ from a dilute bath, whose free energy is −6 kJ/mol by ωB97M-V at 1 mol/L, from three waters round each.", "ωB97M-V": 48.6, "PBE0-D3(BJ)": 58.1, "r²SCAN-D4": 50.3, "LC-ωPBE-D3(BJ)": 79.0, "ωB97M-V in C-PCM": 46.9}, {"member": "HF₂⁻ with NH₄⁺", "note": "Associative. Its zero leaves out the coming together of HF₂⁻ and NH₄⁺ from a dilute bath, whose free energy is +11 kJ/mol by ωB97M-V at 1 mol/L, from three waters round each.", "ωB97M-V": 47.6, "PBE0-D3(BJ)": 59.3, "LC-ωPBE-D3(BJ)": 75.7, "ωB97M-V in C-PCM": 54.1}, {"member": "water, helped by H₃PO₄", "note": "Associative.", "ωB97M-V": 78.7, "PBE0-D3(BJ)": 80.5, "r²SCAN-D4": 78.8, "LC-ωPBE-D3(BJ)": 94.2, "ωB97M-V in C-PCM": 98.2}, {"member": "water, helped by NH₃", "note": "Associative.", "ωB97M-V": 29.2, "PBE0-D3(BJ)": 38.0, "r²SCAN-D4": 32.0, "LC-ωPBE-D3(BJ)": 49.9, "ωB97M-V in C-PCM": 33.9}, {"member": "OH⁻ with N(CH₃)₄⁺", "note": "Associative. Its zero leaves out the coming together of C₄H₁₂N⁺ and OH⁻ from a dilute bath, whose free energy is +6 kJ/mol by ωB97M-V at 1 mol/L, from three waters round each. Its record lists a doubt.", "ωB97M-V": 33.9, "PBE0-D3(BJ)": 40.8, "r²SCAN-D4": 38.2, "LC-ωPBE-D3(BJ)": 37.3, "ωB97M-V in C-PCM": 40.4}, {"member": "NH₂O⁻", "note": "Associative. Its record lists a doubt.", "ωB97M-V": 32.8, "PBE0-D3(BJ)": 40.6, "r²SCAN-D4": 33.1, "LC-ωPBE-D3(BJ)": 37.9, "ωB97M-V in C-PCM": 42.4}, {"member": "H₂O₂, as an oxidant", "note": "Oxidation in several steps.", "ωB97M-V": 57.7, "PBE0-D3(BJ)": 48.3, "r²SCAN-D4": 31.9, "LC-ωPBE-D3(BJ)": 74.7, "ωB97M-V in C-PCM": 67.2}, {"member": "HO₂⁻, as an oxidant", "note": "Oxidation in several steps. Its record lists a doubt.", "ωB97M-V": 39.2, "PBE0-D3(BJ)": 49.2, "r²SCAN-D4": 38.2, "LC-ωPBE-D3(BJ)": 46.5, "ωB97M-V in C-PCM": 40.9}, {"member": "peracetic acid, as an oxidant", "note": "Oxidation in several steps.", "ωB97M-V": 50.5, "PBE0-D3(BJ)": 45.8, "r²SCAN-D4": 30.1, "LC-ωPBE-D3(BJ)": 68.0, "ωB97M-V in C-PCM": 71.5}, {"member": "H₂O₂ with HF, as an oxidant", "note": "Oxidation in several steps. Its zero leaves out the coming together of HF and H₂O₂ from a dilute bath, whose free energy is +10 kJ/mol by ωB97M-V at 1 mol/L, from three waters round each.", "ωB97M-V": 58.6, "PBE0-D3(BJ)": 48.2, "r²SCAN-D4": 33.5, "LC-ωPBE-D3(BJ)": 72.2, "ωB97M-V in C-PCM": 72.5}, {"member": "H₂O₂ with NH₃, as an oxidant", "note": "Oxidation in several steps. Its zero leaves out the coming together of NH₃ and H₂O₂ from a dilute bath, whose free energy is +3 kJ/mol by ωB97M-V at 1 mol/L, from three waters round each.", "ωB97M-V": 29.7, "PBE0-D3(BJ)": 40.3, "r²SCAN-D4": 32.2, "LC-ωPBE-D3(BJ)": 35.5, "ωB97M-V in C-PCM": 37.3}, {"member": "H₂O₂ with HCl, as an oxidant", "note": "Oxidation in several steps. Its zero leaves out the coming together of Cl⁻, H₃O⁺ and H₂O₂ from a dilute bath, whose free energy is +42 kJ/mol by ωB97M-V at 1 mol/L, from three waters round each.", "ωB97M-V": 72.7, "PBE0-D3(BJ)": 71.3, "LC-ωPBE-D3(BJ)": 85.9, "ωB97M-V in C-PCM": 89.0}, {"member": "peracetic acid with HF, as an oxidant", "note": "Oxidation in several steps. Its zero leaves out the coming together of C₂H₄O₃ and HF from a dilute bath, whose free energy is +7 kJ/mol by ωB97M-V at 1 mol/L, from three waters round each.", "ωB97M-V": 57.8, "PBE0-D3(BJ)": 49.1, "r²SCAN-D4": 36.1, "LC-ωPBE-D3(BJ)": 72.3, "ωB97M-V in C-PCM": 70.2}, {"member": "H₂SO₅, as an oxidant", "note": "Oxidation in several steps. Its zero leaves out the coming together of HSO₅⁻ and H₃O⁺ from a dilute bath, whose free energy is +20 kJ/mol by ωB97M-V at 1 mol/L, from three waters round each.", "ωB97M-V": 82.0, "PBE0-D3(BJ)": 78.1, "r²SCAN-D4": 69.1, "LC-ωPBE-D3(BJ)": 95.6, "ωB97M-V in C-PCM": 111.4}, {"member": "ClO⁻, as an oxidant", "note": "Oxidation in one step. Its record lists a doubt.", "ωB97M-V": 32.7, "PBE0-D3(BJ)": 44.5, "r²SCAN-D4": 34.8, "LC-ωPBE-D3(BJ)": 42.8, "ωB97M-V in C-PCM": 38.3}]}, {"quantity": "the path's highest free energy above the separate reactants at 25 °C, in kJ/mol", "methods_and_checks": ["Each cluster is a free molecule, whose name gives the bond that breaks after a dash, or as atoms 1 and 2 of its SMILES, and one step's rate isn't a film's etch rate. The functionals' values are def2-TZVPD single points by PySCF 2.15.1, in SMD water unless another continuum is named, on B3LYP-D4's structures, which a learned potential proposed, and with B3LYP-D4's vibrations. Any CCSD(T) is Psi4 1.11's DLPNO, with MP2's correction to the basis limit and ωB97M-V's solvation. The separate reactants are the cluster alone, and the etchant with its waters, each at 1 mol/L but for water, which is pure. Every method's barrier is along the path whose top is the lowest found by ωB97M-V, though it may start from a minimum beside that path, and every method's highest free energy is on that same path, which needn't be the lowest by the other methods. These calculations missed their check against measurements. ωB97M-V's barriers are 13 kJ/mol (17%) off on average for molecules in water, and order 49 of 53 clearly different pairs rightly, but its differences are about as far off as the measured ones are large. Against films' etch rates it's 27 kJ/mol (30%) off for Si, Ge and their compounds, and 44 (54%) too low for metals' oxides. It orders only 24 of 35 clear pairs of films rightly, and wrongly makes nitride faster than silica in dilute HF, and Ge slower than Si in H₂O₂.", {"for": ["OH⁻", "H₃O⁺ (hydrolysis)", "water, helped by H₃PO₄", "water, helped by NH₃", "OH⁻ with N(CH₃)₄⁺"], "about": "Water's own path also runs in such a bath, so a barrier above water's doesn't mean that this etchant slows the step."}, {"for": ["H₃O⁺ (hydrolysis)"], "about": "H₃O⁺ has to stay beside the bond, and one of its own few waters attacks, so its barrier is probably higher than in a bath. "}, {"for": ["HF with H₃O⁺", "F⁻ with NH₄⁺", "HF₂⁻ with NH₄⁺", "OH⁻ with N(CH₃)₄⁺", "H₂O₂ with HF, as an oxidant", "H₂O₂ with NH₃, as an oxidant", "H₂O₂ with HCl, as an oxidant", "peracetic acid with HF, as an oxidant", "H₂SO₅, as an oxidant"], "about": "The etchant's parts start together, and the cost of bringing them together from a dilute bath is left out."}, {"for": ["H₂O₂, as an oxidant", "HO₂⁻, as an oxidant", "peracetic acid, as an oxidant", "H₂O₂ with HF, as an oxidant", "H₂O₂ with NH₃, as an oxidant", "H₂O₂ with HCl, as an oxidant", "peracetic acid with HF, as an oxidant", "H₂SO₅, as an oxidant"], "about": "In our oxidations by peroxides, ωB97M-V is on average 14 kJ/mol (about 12% of the barrier) above CCSD(T) at 100 highest saddles whose O–O is over 1.7 Å, by up to 49, but on average level with it at 292 shorter ones. So a barrier with a long O–O is probably too high, and its choice between two mechanisms with unlike O–O lengths is unreliable."}, {"for": ["H₂O₂, as an oxidant", "HO₂⁻, as an oxidant", "peracetic acid, as an oxidant", "H₂O₂ with HF, as an oxidant", "H₂O₂ with NH₃, as an oxidant", "H₂O₂ with HCl, as an oxidant", "peracetic acid with HF, as an oxidant", "H₂SO₅, as an oxidant", "ClO⁻, as an oxidant"], "about": "The products' complex is the lowest oxidised form that was found, which may lie further steps beyond the last saddle."}, {"for": ["ClO⁻, as an oxidant"], "about": "The search sought only the transfer of the oxidant's O, and not of its Cl, which may be much faster."}], "members": [{"member": "water", "ωB97M-V": 53.6, "PBE0-D3(BJ)": 56.6, "r²SCAN-D4": 53.3, "LC-ωPBE-D3(BJ)": 70.8, "ωB97M-V in C-PCM": 70.5}, {"member": "OH⁻", "ωB97M-V": 38.6, "PBE0-D3(BJ)": 45.7, "r²SCAN-D4": 39.0, "LC-ωPBE-D3(BJ)": 44.1, "ωB97M-V in C-PCM": 43.7}, {"member": "H₃O⁺ (hydrolysis)", "PBE0-D3(BJ)": 136.7, "r²SCAN-D4": 133.7, "LC-ωPBE-D3(BJ)": 154.8, "ωB97M-V in C-PCM": 164.9}, {"member": "HF", "ωB97M-V": 58.2, "PBE0-D3(BJ)": 66.5, "r²SCAN-D4": 53.6, "LC-ωPBE-D3(BJ)": 85.6, "ωB97M-V in C-PCM": 73.7}, {"member": "F⁻", "ωB97M-V": 31.5, "PBE0-D3(BJ)": 51.7, "r²SCAN-D4": 38.9, "LC-ωPBE-D3(BJ)": 66.8, "ωB97M-V in C-PCM": 34.9}, {"member": "HF₂⁻", "ωB97M-V": 45.6, "PBE0-D3(BJ)": 59.7, "r²SCAN-D4": 47.1, "LC-ωPBE-D3(BJ)": 81.3, "ωB97M-V in C-PCM": 44.3}, {"member": "HF with H₃O⁺", "ωB97M-V": 93.1, "PBE0-D3(BJ)": 105.2, "r²SCAN-D4": 99.4, "LC-ωPBE-D3(BJ)": 120.6, "ωB97M-V in C-PCM": 127.5}, {"member": "F⁻ with NH₄⁺", "ωB97M-V": 47.2, "PBE0-D3(BJ)": 58.1, "r²SCAN-D4": 50.3, "LC-ωPBE-D3(BJ)": 79.0, "ωB97M-V in C-PCM": 45.3}, {"member": "HF₂⁻ with NH₄⁺", "ωB97M-V": 47.6, "PBE0-D3(BJ)": 59.3, "LC-ωPBE-D3(BJ)": 75.7, "ωB97M-V in C-PCM": 54.1}, {"member": "water, helped by H₃PO₄", "ωB97M-V": 78.7, "PBE0-D3(BJ)": 80.5, "r²SCAN-D4": 78.8, "LC-ωPBE-D3(BJ)": 94.2, "ωB97M-V in C-PCM": 98.2}, {"member": "water, helped by NH₃", "ωB97M-V": 29.2, "PBE0-D3(BJ)": 38.0, "r²SCAN-D4": 32.0, "LC-ωPBE-D3(BJ)": 31.9, "ωB97M-V in C-PCM": 33.9}, {"member": "OH⁻ with N(CH₃)₄⁺", "ωB97M-V": 33.9, "PBE0-D3(BJ)": 40.8, "r²SCAN-D4": 38.2, "LC-ωPBE-D3(BJ)": 37.3, "ωB97M-V in C-PCM": 40.4}, {"member": "NH₂O⁻", "ωB97M-V": 32.8, "PBE0-D3(BJ)": 40.6, "r²SCAN-D4": 33.1, "LC-ωPBE-D3(BJ)": 37.9, "ωB97M-V in C-PCM": 42.4}, {"member": "H₂O₂, as an oxidant", "ωB97M-V": 57.7, "PBE0-D3(BJ)": 48.3, "r²SCAN-D4": 31.9, "LC-ωPBE-D3(BJ)": 74.7, "ωB97M-V in C-PCM": 67.2}, {"member": "HO₂⁻, as an oxidant", "ωB97M-V": 39.2, "PBE0-D3(BJ)": 49.2, "r²SCAN-D4": 38.2, "LC-ωPBE-D3(BJ)": 46.5, "ωB97M-V in C-PCM": 40.9}, {"member": "peracetic acid, as an oxidant", "ωB97M-V": 50.5, "PBE0-D3(BJ)": 45.8, "r²SCAN-D4": 30.1, "LC-ωPBE-D3(BJ)": 68.0, "ωB97M-V in C-PCM": 71.5}, {"member": "H₂O₂ with HF, as an oxidant", "ωB97M-V": 58.6, "PBE0-D3(BJ)": 48.2, "r²SCAN-D4": 33.5, "LC-ωPBE-D3(BJ)": 72.2, "ωB97M-V in C-PCM": 72.5}, {"member": "H₂O₂ with NH₃, as an oxidant", "ωB97M-V": 29.7, "PBE0-D3(BJ)": 40.3, "r²SCAN-D4": 32.2, "LC-ωPBE-D3(BJ)": 35.5, "ωB97M-V in C-PCM": 37.3}, {"member": "H₂O₂ with HCl, as an oxidant", "ωB97M-V": 72.7, "PBE0-D3(BJ)": 71.3, "LC-ωPBE-D3(BJ)": 85.9, "ωB97M-V in C-PCM": 89.0}, {"member": "peracetic acid with HF, as an oxidant", "ωB97M-V": 57.8, "PBE0-D3(BJ)": 49.1, "r²SCAN-D4": 36.1, "LC-ωPBE-D3(BJ)": 72.3, "ωB97M-V in C-PCM": 70.2}, {"member": "H₂SO₅, as an oxidant", "ωB97M-V": 82.0, "PBE0-D3(BJ)": 78.1, "r²SCAN-D4": 69.1, "LC-ωPBE-D3(BJ)": 95.6, "ωB97M-V in C-PCM": 111.4}, {"member": "ClO⁻, as an oxidant", "ωB97M-V": 32.7, "PBE0-D3(BJ)": 44.5, "r²SCAN-D4": 34.8, "LC-ωPBE-D3(BJ)": 42.8, "ωB97M-V in C-PCM": 38.3}]}, {"quantity": "the free energy of the whole reaction with the neutral reagent, between separate molecules with no explicit water at 25 °C, in kJ/mol", "methods_and_checks": ["Each cluster is a free molecule, whose name gives the bond that breaks after a dash, or as atoms 1 and 2 of its SMILES, and one step's rate isn't a film's etch rate. The functionals' values are def2-TZVPD single points by PySCF 2.15.1, in SMD water unless another continuum is named, on B3LYP-D4's structures, which a learned potential proposed, and with B3LYP-D4's vibrations. Any CCSD(T) is Psi4 1.11's DLPNO, with MP2's correction to the basis limit and ωB97M-V's solvation. The separate reactants are the cluster alone, and the etchant with its waters, each at 1 mol/L but for water, which is pure.", "Against eight measured equilibria, ωB97M-V's net reactions are 28 kJ/mol (109%) too favourable for the four in which HF replaces a borate's OH, and 6 (47%) off on average for the rest.", {"for": ["HF"], "about": "Against the NBS tables (Wagman et al., J. Phys. Chem. Ref. Data 11, Suppl. 2, 1982), ωB97M-V in SMD hydrates a lone HF 14 kJ/mol (43%) too weakly, and a water 4 kJ/mol (16%) too strongly, which by itself makes the side with HF too high."}], "members": [{"member": "water", "ωB97M-V": -83.0, "PBE0-D3(BJ)": -61.2, "r²SCAN-D4": -75.7, "LC-ωPBE-D3(BJ)": -68.6, "CCSD(T)": -74.5, "ωB97M-V in C-PCM": -85.5}, {"member": "HF", "ωB97M-V": -110.4, "PBE0-D3(BJ)": -89.3, "r²SCAN-D4": -107.3, "LC-ωPBE-D3(BJ)": -92.9, "CCSD(T)": -105.7, "ωB97M-V in C-PCM": -110.5}, {"member": "H₂O₂, as an oxidant", "ωB97M-V": -519.0, "PBE0-D3(BJ)": -493.5, "r²SCAN-D4": -509.1, "LC-ωPBE-D3(BJ)": -508.3, "CCSD(T)": -526.3, "ωB97M-V in C-PCM": -521.2}, {"member": "peracetic acid, as an oxidant", "ωB97M-V": -522.3, "PBE0-D3(BJ)": -494.5, "r²SCAN-D4": -503.0, "LC-ωPBE-D3(BJ)": -512.7, "CCSD(T)": -526.9, "ωB97M-V in C-PCM": -522.6}, {"member": "H₂SO₅, as an oxidant", "ωB97M-V": -541.2, "PBE0-D3(BJ)": -515.6, "r²SCAN-D4": -523.7, "LC-ωPBE-D3(BJ)": -534.0, "CCSD(T)": -546.1, "ωB97M-V in C-PCM": -542.4}], "agreement": {"margin": 4.0, "all methods": {"on_each_member's_sign": {"agree": 5, "disagree": 0}, "on_each_pair's_order": {"agree": 9, "disagree": 1}}, "PBE0-D3(BJ) against ωB97M-V": {"on_each_member's_sign": {"agree": 5, "disagree": 0}, "on_each_pair's_order": {"agree": 9, "disagree": 0, "too_close_to_tell": 1}, "mean_difference": 24.4, "mean_absolute_difference_as_percent_of_the_mean_size": 6.9, "mean_absolute_difference_in_changes_between_members_as_percent_of_their_mean_size": 1.3}, "r²SCAN-D4 against ωB97M-V": {"on_each_member's_sign": {"agree": 5, "disagree": 0}, "on_each_pair's_order": {"agree": 9, "disagree": 0, "too_close_to_tell": 1}, "mean_difference": 11.4, "mean_absolute_difference_as_percent_of_the_mean_size": 3.2, "mean_absolute_difference_in_changes_between_members_as_percent_of_their_mean_size": 3.2}, "LC-ωPBE-D3(BJ) against ωB97M-V": {"on_each_member's_sign": {"agree": 5, "disagree": 0}, "on_each_pair's_order": {"agree": 9, "disagree": 0, "too_close_to_tell": 1}, "mean_difference": 11.9, "mean_absolute_difference_as_percent_of_the_mean_size": 3.3, "mean_absolute_difference_in_changes_between_members_as_percent_of_their_mean_size": 1.9}, "CCSD(T) against ωB97M-V": {"on_each_member's_sign": {"agree": 5, "disagree": 0}, "on_each_pair's_order": {"agree": 9, "disagree": 0, "too_close_to_tell": 1}, "mean_difference": -0.72, "mean_absolute_difference_as_percent_of_the_mean_size": 1.7, "mean_absolute_difference_in_changes_between_members_as_percent_of_their_mean_size": 3.1}, "ωB97M-V in C-PCM against ωB97M-V": {"on_each_member's_sign": {"agree": 5, "disagree": 0}, "on_each_pair's_order": {"agree": 9, "disagree": 0, "too_close_to_tell": 1}, "mean_difference": -1.26, "mean_absolute_difference_as_percent_of_the_mean_size": 0.4, "mean_absolute_difference_in_changes_between_members_as_percent_of_their_mean_size": 0.5}}}]}